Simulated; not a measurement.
{"formula": "NiIrS4", "space_group": "P2_1/c", "property": "magnetic ground state among collinear orders", "method": {"name": "r²SCAN", "program": "dft", "known_error": "On metals of V to Ni other than oxides and halides in our tests, it told rightly whether a magnet has a net moment or is an antiferromagnet in 82 of 96, made strong magnets' net moments 14% too large on average, and gave moments to 13 of 22 that have no magnetic order. Its competing phases and elements may have used any of our builds. Put on one zero, their energies agreed within 0.13 meV per atom in nine of ten, but about one magnetic run in fifty ended in another state."}, "notes": ["The moments are spins alone, and a site's is that within a sphere whose radius is about 0.4 of its atom's shortest bond.", "A label such as S1 counts that element's sites, in the structure's order.", "The values with spin–orbit coupling rest on a further run, with no atom moved and the spins started along c. All the others leave it out.", "Plain r²SCAN's moments in the antiferromagnetic metals that we tested were about right where the measured ones are large, but 1 to 2 μB too high where those are about 2 μB or less. Plain r²SCAN also gives moments, small or large, to many metals that have no magnetic order."], "caution": "Some of these results are doubtful; see the notes after them.", "values": {"magnetic_order": "antiferromagnetic", "kind_of_order_is_decided_in_this_method": true, "net_moment_μB_per_formula_unit": 0.0, "site_moments_μB": {"Ni": [1.25, -1.25], "S1": [0.1, -0.1, 0.0], "S2": [0.25, -0.25]}, "with_spin_orbit": {"sizes_of_spin_moments_μB": {"Ni": 1.25, "S": {"from": 0.01, "to": 0.25}}}, "without_it_on_the_same_k_points": {"sizes_of_spin_moments_μB": {"Ni": 1.25, "S": {"from": 0.01, "to": 0.25}}}, "list_of_orders": [{"order": "the ground state's order (spins opposed in half of the Ni–Ni pairs at 4.04 Å, none at 5.66 Å, all at 5.69 Å and all at 5.73 Å)", "energy_meV_per_magnetic_atom": -85}, {"order": "spins opposed in half of the Ni–Ni pairs at 4.04 Å, none at 5.66 Å, all at 5.69 Å and none at 5.73 Å", "energy_meV_per_magnetic_atom": -55}, {"order": "spins opposed in half of the Ni–Ni pairs at 4.04 Å, all at 5.66 Å, all at 5.69 Å and all at 5.73 Å", "energy_meV_per_magnetic_atom": -39}, {"order": "spins opposed in all of the Ni–Ni pairs at 4.04 Å, none at 5.66 Å, none at 5.69 Å and none at 5.73 Å", "energy_meV_per_magnetic_atom": -38}, {"order": "parallel spins", "energy_meV_per_magnetic_atom": 0}]}, "structure": {"cell": {"a": 5.647, "b": 5.706, "c": 5.761, "beta": 88.29}, "sites": [["Ni", "2a", 0, 0, 0], ["Ir", "2d", 0.5, 0, 0.5], ["S", "4e", 0.1127, 0.1086, 0.396], ["S", "4e", 0.3742, 0.6283, 0.3695]], "relaxed_in": "r²SCAN", "starting_structure": "a calculated one from the Alexandria database"}, "ground_state": {"method": "r²SCAN", "program": "dft", "energy_above_hull_meV_per_atom": 73}, "notes_on_the_results": {"notes": ["By their coarse meshes of k-points, the list's energies can be several meV off.", "Spins are opposed in half of the Ni–Ni pairs at 4.05 Å and in none at 5.65 Å. The spins form alternating (011) layers, 4.1 Å apart.", "This is the lowest state found from 11 collinear starts. The list's distances and energies, per Ni, are from rougher runs with fewer k-points, on the structure relaxed from parallel spins. With the two compared states relaxed and with the full k-points, this state lies 97 meV per Ni below parallel spins. The list leaves out further states, from −32 up.", "The ground state's bands, in r²SCAN, touch or overlap only slightly, and that functional can close a real gap."]}}